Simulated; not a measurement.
{"formula": "K3Sc3ZrS8", "space_group": "R-3m", "property": "spin–orbit splittings at the band edges", "method": {"name": "r²SCAN with spin–orbit coupling", "program": "dft", "known_error": "In our tests on 11 semiconductors with no atom heavier than tellurium, r²SCAN's split-off energies were typically 5% under the measured ones (in Carrier and Wei, arXiv:cond-mat/0403409), while its gaps are usually too narrow, and its spin splittings have had only one test against measurement (Sakano et al., arXiv:1205.3005)."}, "notes": ["The bands, and so the gap, were made self-consistent with spin–orbit coupling, with no atom moved.", "The crystal has an inversion, which with time reversal keeps every level twofold, so no band's spins are split.", "The remaining notes are on the crystal's structure and ground state.", "The gap in r²SCAN is typically 20 to 30% too narrow, by our tests."], "structure": {"cell": {"a": 7.545, "c": 22.212}, "sites": [["K", "9d", 0.5, 0, 0.5], ["Sc", "9e", 0.5, 0, 0], ["Zr", "3a", 0, 0, 0], ["S", "6c", 0, 0, 0.2697], ["S", "18h", 0.1657, 0.8343, 0.0637]], "relaxed_in": "r²SCAN", "starting_structure": "a calculated one from the Alexandria database"}, "values": {"r²SCAN_gap_without_the_coupling_eV": 1.84, "r²SCAN_gap_with_the_coupling_eV": 1.8, "valence_top_at": "Γ", "conduction_bottom_at": "Γ", "valence_spin_splitting_meV": 0, "valence_spin_splitting_coefficient_α_eV_Å": 0, "conduction_spin_splitting_meV": 0, "conduction_spin_splitting_coefficient_α_eV_Å": 0}, "ground_state": {"method": "r²SCAN", "program": "dft", "energy_above_hull_meV_per_atom": 1, "magnetic_order": "none"}, "notes_on_the_results": {"notes": ["Without the coupling, the conduction edge at Γ has three levels within 144 meV. With it, the second pair of levels there lies 142 meV higher than the first, and the third 150 meV higher. The closest fit to one threefold level has a split-off energy of 12 meV. That doesn't count as a value, since unrelated levels can fit so small an energy by chance.", "Without the coupling, the valence edge isn't a threefold level that lies clear of the other bands, so it gets no split-off energy."]}, "run_times": {"this_property": ["r²SCAN+SOC single point with band energies (15 atoms, 25 k-points, with a search for the band edges over many further k-points): 11 s on 16 vCPUs (Intel Xeon)."]}}